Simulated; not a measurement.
{"formula": "V6PtAs", "space_group": "Pm-3", "property": "Bader charges", "method": {"name": "r²SCAN, with Bader's analysis of the density", "program": "our DFT code", "known_error": "In our tests on over 100 crystals, our DFT code's and VASP's mean charges of an element differed by 0.01 e in the median, and by about 0.3 e at most, in perchlorates, where our DFT code's match a calculation with all the electrons."}, "notes": ["A Bader charge is not an oxidation state: in a salt it's usually smaller, and in an alloy it also counts how the atoms share the space.", "Our own script averages the atoms' charges, and gives any maximum of the density on a bond between two like atoms of a non-metal or metalloid to those atoms.", "Electrons between the atoms, as in an electride, count as an atom's unless the density has a maximum there.", "The values leave out spin–orbit coupling.", "The remaining notes are on the crystal's structure and ground state.", "r²SCAN can give a metal moments that are too large, or that the real one lacks, and can choose the wrong order."], "caution": "The crystal's structure or ground state is in some doubt; see the notes after the results.", "values": {"mean_charges_e": {"V": 0.64, "Pt": -2.33, "As": -1.52}, "mean_basin_volumes_Å3": {"V": 11.1, "Pt": 22.2, "As": 19.1}}, "structure": {"cell": {"a": 4.764}, "sites": [["V", "6f", 0.2517, 0, 0.5], ["Pt", "1a", 0, 0, 0], ["As", "1b", 0.5, 0.5, 0.5]], "relaxed_in": "r²SCAN", "starting_structure": "a calculated one from the Open Quantum Materials Database"}, "ground_state": {"method": "r²SCAN", "program": "our DFT code", "energy_above_hull_meV_per_atom": 46, "magnetic_order": "antiferromagnetic", "kind_of_order_is_decided_in_this_method": false}, "notes_on_the_results": {"notes": ["The remaining notes are on the crystal's structure and ground state.", "The magnetic order is undecided, since the lowest states are too close to rank with confidence.", "In its magnetic order, a distortion strains the crystal by up to 0.2%, which is averaged out in the structure that is given."]}, "run_times": {"this_property": ["Our DFT code, r²SCAN single point with Bader charges (16 atoms, 432 k-points, spin-polarised): 1.9 min on 16 vCPUs (AMD EPYC)."]}}